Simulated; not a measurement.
{"formula": "ZrV0.25Mn0.75P", "space_group": "Pnma", "property": "random alloy", "of": {"alloy": "ZrV1-xMnxP", "x": 0.75}, "method": {"name": "r²SCAN on a special quasirandom cell of 60 atoms, at 0 K and without the entropy of mixing", "program": "The DFT code, and icet 4.0 for the arrangement", "known_error": "We have no test on such alloys, and in our tests on eight alloys of two metals, the mixing energy missed the measured or fitted one by 17 meV per atom on average, and by 48 in Cu–Au."}, "notes": ["The cell's spins were started in the ferromagnetic order that was found for ZrMnP. No other start was tried, so a lower state may exist, and a real alloy's spins may be disordered. The mixing energy is taken from each end member's own lowest state, which for ZrVP has no moments.", "In our tests on metals, r²SCAN made strong magnets' moments 14% too large on average, and gave moments to many that have no magnetic order, which can also shift a mixing energy.", "Without a U, r²SCAN's gap in a compound with moments on an open d shell can be several times too narrow, or missing."], "caution": "Some of these results are doubtful; see the notes after them.", "values": {"mixing_energy_meV_per_atom": 17.5, "interaction_parameter_eV_per_shared_site": 0.28, "formation_energy_eV_per_atom": -1.109, "net_spin_moment_μB_per_atom": 0.58, "mean_sizes_of_spin_moments_in_atomic_spheres_μB": {"Zr": 0.13, "Mn": 2.75, "V": 0.36}, "density_g_per_cm3": 6.46, "volume_Å3_per_atom": 15.09, "volume_above_vegards_law_percent": 1.1}, "structure": {"cell": {"a": 6.503, "b": 3.613, "c": 7.708}, "sites": [["Zr", "4c", 0.035, 0.25, 0.1732], [{"V": 0.25, "Mn": 0.75}, "4c", 0.1347, 0.25, 0.5592], ["P", "4c", 0.2652, 0.25, 0.8696]], "relaxed_in": "r²SCAN", "starting_structure": "one between the relaxed ZrVP and ZrMnP, both begun in the structure of ZrVP, which is a calculated one from the Materials Project"}, "ground_state": {"method": "r²SCAN", "program": "dft", "energy_above_hull_meV_per_atom": 18}, "notes_on_the_results": {"notes": ["Those differ slightly, which adds to the error of any difference between the runs, and can by itself fail a check.", "The mixing energy takes the end members on the cell's own k-points, and would be 17.5 meV per atom with them on their usual meshes. In our tests on small cells of metals, the k-points left errors of up to 4 meV per atom in the mixing energy.", "Of its spins, 3 of the 3 on Zr and 3 of the 3 on V ended against the net moment, and none had turned over.", "The structure is the supercell's average, in ZrVP's symmetry, and the atoms lie up to 0.06 Å from its sites. A learned potential took the relaxation's first steps, and DFT finished it.", "The formation energy is relative to ω-Zr (lower in r²SCAN than its usual form), antiferromagnetic δ-Mn (lower in r²SCAN than its usual form), bcc V and black P (measured enthalpies usually start from red P or else from white P, which lies higher)."]}, "run_times": {"this_property": ["The learned potential PET-OMat, first guess at the structure, which DFT may not use, 2 runs (12 atoms): 7 to 8 s each on 4 vCPUs (AMD EPYC).", "r²SCAN single point, 11 runs (12 atoms): from 6 s (180 k-points, light settings) to 47 s (168 k-points, spin-polarised, light settings) on 4 vCPUs, summing to 3.6 min.", "r²SCAN single point, 11 runs (spin-polarised): from 9 s (12 atoms, 168 k-points, light settings) to 58 s (12 atoms, 480 k-points) on 16 vCPUs, summing to 4.2 min.", "r²SCAN relaxation (12 atoms, 216 k-points, 5 steps): 14 s on 16 vCPUs (AMD EPYC).", "r²SCAN single point with band energies (12 atoms, 270 k-points, bands at 226 k-points): 10 s on 16 vCPUs (AMD EPYC).", "r²SCAN single point, 10 runs (12 atoms): from 10 s (168 k-points, light settings) to 28 s (168 k-points, spin-polarised, light settings) on 4 vCPUs (AMD EPYC), summing to 3.2 min.", "r²SCAN single point, 16 runs: from 8 s (12 atoms, 168 k-points, spin-polarised, light settings) to 7.3 min (60 atoms, 120 k-points, spin-polarised) on 16 vCPUs (AMD EPYC), summing to 12 min.", "r²SCAN relaxation, 4 runs (spin-polarised): from 20 s (12 atoms, 224 k-points, 5 steps) to 4.5 min (60 atoms, 48 k-points, 5 steps) on 16 vCPUs (AMD EPYC), summing to 5.6 min.", "r²SCAN single point, 2 runs (12 atoms, spin-polarised, light settings): 52 s (168 k-points) and 59 s (180 k-points) on 4 vCPUs (AMD EPYC).", "r²SCAN single point with band energies, 5 runs (12 atoms, 500 k-points, spin-polarised): from 15 s (bands at 25 k-points) to 35 s (bands at 346 k-points) on 16 vCPUs (AMD EPYC), summing to 2.1 min.", "The learned potential PET-OMat, relaxations of the shaken end members, with the choice of their supercell (60 atoms): 16 s on 4 vCPUs (AMD EPYC).", "icet and the learned potential PET-OMat, search for a special quasirandom structure, and its relaxation to start DFT from (60 atoms): 21 s on 4 vCPUs (AMD EPYC).", "Together these used 7.0 vCPU-hours.", "Its runs, timed or not, include those on its pure end members."]}}